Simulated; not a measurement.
{"fragment": "CH2NH2", "formula": "CH4N", "face": "ε-TaN(10-11)", "about": "Part of a network of reactions for the thermal atomic layer deposition of TaN on itself. The slab was cut from the crystal at rev-vdW-DF2's lattice (a = 5.210, c = 2.913 Å), and is 9.2 Å thick, with its lowest 58% of atoms held and N outermost. In rev-vdW-DF2 it had the lowest surface energy of 12 endings with the film's own formula, of 4 low-index faces that aren't polar, each in its smallest cell. In rev-vdW-DF2's tests of this slab with Cl, CO and an adatom, a finer k-mesh than the energies' moved an energy of adsorption by up to 0.02 eV (0.7%), a wider cell (where the site was the same) by 0.006 eV (0.3%), and more held layers by 0.03 eV (1.1%), where the percentages are of those energies' mean size. Vibrations are taken on a rigid slab, so by the reduced mass the stretch of a bond to one of its N, other than H's, can be a quarter or more too low. The film is taken to be this form of the crystal, though it may grow in another, or be amorphous.", "method": "Plane-wave PAW DFT. rev-vdW-DF2 made the structures and vibrations, from starts that learned potentials proposed, and r²SCAN+rVV10, optB88-vdW and RPBE are single points on those structures. optB88-vdW is close kin to rev-vdW-DF2, so their agreement shows little, and RPBE has no dispersion, so it binds large fragments too weakly. A star marks what is adsorbed. Each fragment is alone in its cell on a clean face, where a film that grows is crowded and rough. Energies are electronic, with no zero-point energy unless they say so. The slab is Ta48N48, with its lowest 56 atoms held, in a cell of 1.12 nm² by 25 Å, with a dipole correction. Its k-mesh is 2×2 shifted for structures and 3×3 shifted for energies, which are extrapolated from a Gaussian smearing of 0.2 eV. Each energy had a search for lower electronic states. rev-vdW-DF2's also tested for a magnet, and the other methods have spin only where it found one. Free molecules and solids were relaxed in rev-vdW-DF2 too, in cells and meshes of their own, and each method has one cutoff for them and the slab. Atoms count as bonded within 1.22 times the sum of their covalent radii plus 0.1 Å, and hollows of different stacking aren't told apart. Wavenumbers are with the slab held still, so by the reduced mass the stretch of a bond to one of its atoms is too low, by up to about half where that atom is much the lighter.", "search": "The learned potential PET-MAD relaxed 40 starts, which were made by docking it at random sites. It then tried 16 changes to the lowest. Another learned potential relaxed 96 more starts. DFT relaxed 4 of the proposed structures.", "known_errors": ["Against 9 binding energies of H, O and small molecules on Ru, Rh and Ir, derived from measurements, the mean absolute error was 0.33 eV (29% of the mean size) in rev-vdW-DF2, 0.49 (43%) in r²SCAN+rVV10, 0.33 (29%) in optB88-vdW and 0.29 (25%) in RPBE. In rev-vdW-DF2, all of them were too strong. RPBE's error is mostly that of NH₃ and two alkanes, which it binds too weakly or not at all. In rev-vdW-DF2, 7 differences between them of over 0.2 eV (0.61 on average) were 25% off, and 100% had the right sign. So rev-vdW-DF2 missed our pass mark (0.2 eV and 25%, with differences under 50% off and 85% right in sign). Trends between faces are barely tested. No measured case had a halogen, a precursor or a large ligand, or was on Mo or a compound.", "A random 75 early fragments were searched again, about three times as hard and from another seed. In rev-vdW-DF2 that found a state over 0.1 eV lower (3% of a mean formation energy) in 6 of them, by at most 0.8 eV. The larger ones among them had had about 50 to 65 starts on PET-MAD, where later ones have 112."], "formation_energy_eV": {"reaction": "CH4(g) + NH3(g) → CH2NH2* + 1.5 H2(g)", "rev-vdW-DF2": -0.61, "r²SCAN+rVV10": -0.64, "optB88-vdW": -0.63, "RPBE": 0.32, "range": "0.96 eV, 175% of their mean size (0.03 eV without RPBE)", "signs": "differ, but only by RPBE's"}, "in_rev-vdW-DF2": {"bonded": "C to 2 Ta; N to 1 Ta", "bonds_to_the_slab_Å": {"C1–Ta(s)": [2.36, 2.62], "N4–Ta(s)": [2.18]}, "own_bonds_Å": {"C1–H2": 1.09, "C1–H3": 1.09, "C1–N4": 1.49, "N4–H5": 1.02, "N4–H6": 1.02}, "bader_charge_e": -0.37, "bader_charges_e": {"C1": -0.14, "H2": 0.03, "H3": 0.04, "N4": -1.09, "H5": 0.4, "H6": 0.4}, "work_function_eV": {"clean": 4.28, "with_it": 3.52}, "d_band_centre_of_the_bonded_atoms_when_clean_eV": 0.93, "largest_move_of_a_slab_atom_Å": 0.06, "wavenumbers_cm-1": "109 132 209 372 465 562 628 862 959 970 1093 1258 1380 1544 2994 3068 3361 3453", "poses_and_their_eV_above_it_on_the_structures_mesh": [["C to 2 Ta; N to 1 Ta", 0.0], ["C to 2 Ta; N to 1 Ta", 0.27], ["C to 1 Ta; N to 1 Ta", 0.27], ["C to 1 Ta; N to 1 Ta", 0.38]], "structure_Å": "C1 0.00 0.00 1.11; H2 0.98 0.19 1.56; H3 -0.35 -1.01 1.36; N4 -0.98 1.02 1.58; H5 -1.89 0.63 1.87; H6 -0.62 1.66 2.29; Ta(s) 0.55 -1.06 -1.21; Ta(s) -0.70 1.57 -0.51"}, "run_times": ["a search for a fragment's poses with the learned potential PET-MAD (102 atoms): 158 s on 16 vCPUs (AMD EPYC).", "relaxations with a learned potential, and not DFT (102 atoms): 10 s on one shared H100.", "rev-vdW-DF2 relaxation of a slab, 5 runs (96 to 102 atoms): 72 to 264 s each on 16 vCPUs (AMD EPYC, Intel Xeon).", "rev-vdW-DF2 single point on a slab, with a search for lower electronic states, 3 runs (96 to 102 atoms): 51 to 1,028 s each on 16 vCPUs (AMD EPYC, Intel Xeon).", "r²SCAN+rVV10 single point on a slab, with a search for lower electronic states, 2 runs (96 to 102 atoms): 463 to 514 s each on 16 vCPUs (Intel Xeon).", "optB88-vdW single point on a slab, with a search for lower electronic states, 2 runs (96 to 102 atoms): 78 to 192 s each on 16 vCPUs (AMD EPYC, Intel Xeon).", "RPBE single point on a slab, with a search for lower electronic states, 2 runs (96 to 102 atoms): 82 to 153 s each on 16 vCPUs (AMD EPYC, Intel Xeon).", "rev-vdW-DF2 force constants of an adsorbate by finite differences in the DFT code (102 atoms): 1,020 s on 16 vCPUs (AMD EPYC)."]}